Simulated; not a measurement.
{"formula": "CaPd6Ag5", "space_group": "Immm", "property": "plasma frequency and Fermi velocity", "method": {"name": "r²SCAN", "program": "The DFT code and BoltzTraP2 26.3.1", "known_error": "In our tests on 28 metals, its plasma frequencies missed the measured ones by 13% in the median and were mostly too high, most of all in the magnets Fe and FeSn, at 1.7 and 2.6 times the measured."}, "notes": ["BoltzTraP2 interpolated the bands from 3312 irreducible k-points. The sums over the Fermi surface are at 300 K, without spin–orbit coupling. The plasma frequency is Drude's, unscreened. All electrons are taken to have one mean free path λ, which isn't calculated. Correlations that make electrons heavier are left out."], "values": {"plasma_frequency_eV": 4.75, "rms_fermi_velocity_1e5_m_per_s": 6.15, "resistivity_times_mean_free_path_1e-16_ohm_m2": 15.2, "lowest_plasma_frequency_eV": 4.58, "highest_plasma_frequency_eV": 4.93, "resistivity_times_mean_free_path_along_best_axis_1e-16_ohm_m2": 13.9, "resistivity_times_mean_free_path_along_worst_axis_1e-16_ohm_m2": 18.0}, "structure": {"cell": {"a": 4.132, "b": 7.812, "c": 12.335}, "sites": [["Ca", "2a", 0, 0, 0], ["Pd", "4h", 0, 0.244, 0.5], ["Pd", "8l", 0, 0.252, 0.1683], ["Ag", "2d", 0.5, 0, 0.5], ["Ag", "4i", 0, 0, 0.3329], ["Ag", "4j", 0.5, 0, 0.1711]], "relaxed_in": "r²SCAN", "starting_structure": "a calculated one from the Alexandria database"}, "ground_state": {"method": "r²SCAN", "program": "dft", "energy_above_hull_meV_per_atom": 42, "magnetic_order": "none"}, "notes_on_the_results": {"notes": ["The plasma frequency is 4.93 eV along c, 4.71 along a and 4.58 along b, with a root mean square of 4.75. On their own k-mesh, these sums have 0.38 states per eV and atom at the Fermi level.", "The resistivity times λ is 13.9 × 10⁻¹⁶ Ω m² along c, 14.3 along a and 18.0 along b, with a harmonic mean of 15.2."]}, "run_times": {"this_property": ["r²SCAN single point with band energies, 14 runs (12 atoms, 288 k-points): from 12 s (bands at 76 k-points) to 51 s (bands at 662 k-points) on 16 vCPUs, summing to 6.5 min.", "BoltzTraP2, band interpolation and Boltzmann transport, 4 runs (12 atoms, 7 bands): from 10 s (457 irreducible k-points) to 15 s (1,272 irreducible k-points) on 4 vCPUs (Intel Xeon), summing to 47 s.", "BoltzTraP2, band interpolation and Boltzmann transport (12 atoms, 7 bands, 3,312 irreducible k-points): 40 s on 32 vCPUs (Intel Xeon).", "Together these used 2.1 vCPU-hours."]}}